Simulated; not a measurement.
{"formula": "TlAgMnCl5", "space_group": "P-1", "property": "effective masses", "method": {"name": "r²SCAN+U+rVV10 without spin–orbit coupling or phonons, as the bare bands' conductivity masses, averaged over each edge's carriers at 300 K", "program": "The DFT code and BoltzTraP2 26.3.1", "known_error": "Our tests don't cover masses that fail their checks, or that are from a gap under 0.1 eV."}, "notes": ["These masses can depend strongly on the U, and with the same U two codes differed by a quarter in one of our tests. Real carriers in such a crystal may hop as small polarons, which are left out.", "The remaining notes are on the crystal's structure and ground state.", "In our tests on five chlorides and bromides, the gap in r²SCAN with a U was up to 1.5 eV too narrow.", "r²SCAN+U+rVV10 can choose the wrong magnetic order, or give one to a crystal that really has none."], "caution": "Some of these results are doubtful; see the notes after them.", "structure": {"cell": {"a": 6.976, "b": 7.419, "c": 9.111, "alpha": 101.29, "beta": 103.22, "gamma": 115.1}, "sites": [["Tl", "2i", 0.2148, 0.5854, 0.8186], ["Ag", "1a", 0, 0, 0], ["Ag", "1h", 0.5, 0.5, 0.5], ["Mn", "2i", 0.4888, 0.1552, 0.678], ["Cl", "2i", 0.1696, 0.8226, 0.1464], ["Cl", "2i", 0.1871, 0.2009, 0.5105], ["Cl", "2i", 0.3069, 0.0877, 0.8773], ["Cl", "2i", 0.3086, 0.7754, 0.5265], ["Cl", "2i", 0.3133, 0.4423, 0.2071]], "relaxed_in": "r²SCAN+U+rVV10 (U = 1.7 eV on Mn)", "starting_structure": "a calculated one from the Alexandria database"}, "values": {"electron_mass_mₑ": null, "hole_mass_mₑ": null}, "ground_state": {"method": "r²SCAN+U+rVV10", "program": "dft", "energy_above_hull_meV_per_atom": 49, "magnetic_order": "antiferromagnetic", "kind_of_order_is_decided_in_this_method": false}, "notes_on_the_results": {"notes": ["Carrier masses, by BoltzTraP2 on the DFT code's bands in r²SCAN+U+rVV10 without spin–orbit coupling, whose gap is 0.08 eV. They are averaged over the carriers in all of a band edge's valleys at 300 K, with one relaxation time. The figures in these notes are only a guide, and aren't given as values.", "Electrons: 0.66 mₑ at 2° from a, 4.04 at 16° from the normal to the ac plane and 21.0 at 4° from the normal to the ab plane, with a harmonic mean of 1.65. Their density-of-states mass, with all bands and valleys, is 3.03 mₑ. At the edge's own wavevector, the next band of its spin lies 0.33 eV higher. Among the states within 0.1 eV of the edge, that vertical distance falls to about 0.25 eV.", "Holes: 0.27 mₑ at 2° from [110], 7.99 normal to the ab plane and 25.1 at 3° from [1−10], with a harmonic mean of 0.78. Their density-of-states mass, with all bands and valleys, is 3.43 mₑ. At the edge's own wavevector, the next band of its spin lies 0.33 eV lower. Among the states within 0.1 eV of the edge, that vertical distance falls to about 0.16 eV.", "The magnetic cell is twice as large as the crystal's primitive cell. That folds the bands, so the next band can be the same one, brought from another wavevector.", "With a gap under 0.1 eV the masses are unsure, since a slight error in the levels could close it, or change a light mass greatly.", "The remaining notes are on the crystal's structure and ground state.", "The crystal's relaxation began in space group C2/c with 16 atoms in the primitive cell, and didn't keep that symmetry.", "The magnetic order is undecided, since a start with parallel spins from this structure ends lower.", "Against the structure on which the magnetic orders were first compared, the lowest one's relaxation strains the crystal by up to 4.2% and shifts atoms by up to 1.20 Å.", "Relaxed from the crystal's structure, a start with parallel spins ends as low or lower, so the magnetic order is in doubt.", "The ground state's band edges weren't searched for again with spin–orbit coupling, so its gap with that may be too wide."]}, "run_times": {"this_property": ["r²SCAN+U+rVV10 single point with band energies, 12 runs (32 atoms, 60 k-points, spin-polarised): from 92 s (bands at 2 k-points) to 11 min (bands at 160 k-points) on 16 vCPUs (Intel Xeon), summing to 60 min.", "BoltzTraP2, band interpolation and Boltzmann transport (32 atoms, 12 bands, 827 irreducible k-points): 28 s on 4 vCPUs (AMD EPYC).", "Together these used 16 vCPU-hours."]}}